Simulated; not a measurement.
{"formula": "ZnAl2Se2S2", "space_group": "C2", "property": "surface energy and band edges", "of": {"face": "(1 0 0)", "termination": "Se (out of SeS), with S (out of SeS) at 0.16 Å and ZnAl2 at 1.45 Å beneath it as cut"}, "method": {"name": "r²SCAN on a slab, with HSE06 for the band edges that are marked so", "program": "dft", "known_error": "In our tests on ten faces, ionisation energies were on average 0.4 eV off in HSE06 and 0.8 in r²SCAN, and up to 1.1 and 1.7 too low (MgO), and seven faces' affinities 0.3 and 0.4 eV off on average, and up to 0.9 and 1.2; the surface energy is untested."}, "notes": ["The band edges are the crystal's own, and leave out the face's states in the gap.", "The cut isn't flat, but goes round some atoms.", "The cut breaks 3.5 Al–Se (2.39 Å) and 3.5 Zn–S (2.36 Å) bonds per nm², for the two new faces together.", "The slab is bare and stoichiometric. A learned potential (PET-OMat) chose its cut and starting positions, from which r²SCAN relaxed it, with its middle held. A reconstruction may have been missed.", "The remaining notes are on the crystal's structure and ground state.", "The gap in r²SCAN is typically 20 to 30% too narrow, by our tests."], "caution": "The crystal's structure or ground state is in some doubt; see the notes after the results.", "structure": {"cell": {"a": 7.628, "b": 10.602, "c": 5.439, "beta": 134.18}, "sites": [["Zn", "2a", 0, 0, 0], ["Al", "2a", 0, 0.4998, 0], ["Al", "2b", 0, 0.7402, 0.5], ["Se", "4c", 0.2345, 0.3641, 0.4903], ["S", "4c", 0.2372, 0.624, 0.9884]], "relaxed_in": "r²SCAN", "starting_structure": "a calculated one from the Materials Project", "slab": {"atoms": 42, "thickness_A": 16.4, "surface_cell": {"a": 5.44, "b": 10.6, "gamma": 90.0}}}, "values": {"surface_energy_J_per_m2": 0.6, "ionisation_energy_eV": 7.22, "electron_affinity_eV": 4.21, "ionisation_energy_hse06_eV": 7.59, "electron_affinity_hse06_eV": 4.09, "gap_at_face_eV": 2.03, "filled_surface_states_above_valence_top_eV": 0.98, "tensile_surface_stress_averaged_over_directions_N_per_m": 0.0, "outer_atoms_move_out_from_slab_middle_A": {"Se": 0.17}}, "ground_state": {"method": "r²SCAN", "program": "dft", "energy_above_hull_meV_per_atom": 9, "magnetic_order": "none"}, "notes_on_the_results": {"notes": ["The remaining notes are on the crystal's structure and ground state.", "Learned potentials relaxed some other structures of this formula and put them higher, and DFT didn't calculate them, so one may still be lower."]}, "run_times": {"this_property": ["The learned potential PET-OMat, first guess at the structure, which DFT may not use (7 atoms): 10 s on 4 vCPUs (Intel Xeon).", "The learned potential PET-OMat, screening and relaxations of candidate slabs, 5 runs (at most 128 atoms): from 47 s (1 face) to 4.2 min (14 faces) on 16 vCPUs (AMD EPYC), summing to 8.9 min.", "r²SCAN single point, 16 runs: from 13 s (56 atoms, 4 k-points, cell with vacuum) to 2.5 min (42 atoms, 81 k-points, cell with vacuum) on 16 vCPUs, summing to 13 min.", "r²SCAN single point, 6 runs: from 6 s (7 atoms, 80 k-points) to 20 s (14 atoms, 42 k-points) on 4 vCPUs (AMD EPYC), summing to 80 s.", "r²SCAN relaxation in a fixed cell (28 atoms, 6 k-points, cell with vacuum, 5 steps): 38 s on 4 vCPUs (AMD EPYC 9R45).", "r²SCAN single point, 2 runs: 8 s (7 atoms, 72 k-points) and 39 s (28 atoms, 8 k-points, cell with vacuum) on 4 vCPUs (AMD EPYC 9R45).", "r²SCAN relaxation in a fixed cell, 3 runs (6 k-points, cell with vacuum): from 23 s (42 atoms, 6 steps) to 89 s (84 atoms, 7 steps) on 16 vCPUs (AMD EPYC), summing to 2.5 min.", "r²SCAN single point with band energies, 2 runs (cell with vacuum): 49 s (42 atoms, 8 k-points, bands at 18 k-points) and 1.9 min (84 atoms, 6 k-points, bands at 14 k-points) on 16 vCPUs (AMD EPYC).", "r²SCAN single point with band energies, 2 runs (7 atoms, bands at 1 k-point): 6 s (48 k-points) and 7 s (32 k-points) on 4 vCPUs.", "HSE06 single point with band energies (7 atoms, 32 k-points, bands at 1 k-point): 13 s on 16 vCPUs (AMD EPYC).", "HSE06 single point, 2 runs (cell with vacuum): 60 s (28 atoms, 6 k-points) and 94 s (56 atoms, 4 k-points) on 16 vCPUs (AMD EPYC).", "Together these used 8.2 vCPU-hours.", "These runs were for 6 cuts of its faces together."]}}